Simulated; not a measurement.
{"formula": "Cu5As", "space_group": "Cmme", "property": "optical response and colour of a metal", "method": {"name": "r²SCAN", "program": "dft", "known_error": "In our tests on 21 metals, its reflectance near 633 nm missed the measured one by 4 percentage points in the median, but by 19 to 28 in copper, TiN and AuAl₂, and in an earlier test by 38 in VN."}, "notes": ["The spectrum is that of independent particles, without local fields or spin–orbit coupling. The free electrons' damping isn't calculated, but taken as 0.1 eV. The transitions between bands are smeared by 0.1 eV, and their lifetimes, which would smooth peaks and dips, are left out.", "A reflectance is a flat surface's at normal incidence, and the colour is that of its mirror reflection in daylight. They and ε are means over polarisations. The film is free-standing and has that mean ε, and the sunlight is AM1.5G. The sphere is far smaller than the wavelength, and a value for a range is a mean over photon energy.", "r²SCAN puts the filled d bands of Cu too high, so any transitions from them begin too low, in a true metal by some tenths of an eV.", "The lowest plasmon is taken as the first energy at which ε₁ rises through zero with an ε₂ under 2, or under 5 if that zero is sharp. The strongest peak of energy loss can lie far higher. Over 8 eV ε₁ often grazes zero, so the plasmon can be many eV wide, and another zero could have counted. Its energy hasn't been tested against measurement."], "caution": "The crystal's structure or ground state is in some doubt; see the notes after the results.", "structure": {"cell": {"a": 5.154, "b": 7.339, "c": 7.831}, "sites": [["Cu", "4a", 0.25, 0, 0], ["Cu", "4g", 0, 0.25, 0.1782], ["Cu", "4g", 0, 0.25, 0.4986], ["Cu", "8l", 0.25, 0, 0.3403], ["As", "4g", 0, 0.25, 0.8311]], "relaxed_in": "r²SCAN", "starting_structure": "a calculated one from the Alexandria database"}, "values": {"unscreened_plasma_energy_of_free_electrons_eV": 4.92, "least_unscreened_plasma_energy_over_polarisations_eV": 4.72, "polarisation_of_plasmon_and_onset": "none, as they are those of the mean ε", "lowest_plasmon_eV": 16.89, "interband_onset_eV": null, "reflectance_percent": {"450 nm": 61, "550 nm": 66, "633 nm": 69, "650 nm": 70}, "permittivity_at_633_nm": {"ε1": -14, "ε2": 20}, "interband_ε2": {"0.5 eV": 93, "0.75 eV": 84, "1 eV": 58, "1.25 eV": 41, "1.5 eV": 30, "2 eV": 19, "3 eV": 10, "5 eV": 6.7}, "plasmonic_quality_−ε1/ε2_at_633_nm": 0.71, "colour_CIELAB": {"L*": 85, "a*": 0, "b*": 4, "C*": 4}, "sunlight_absorbed_by_an_opaque_piece_percent": 29, "daylight_through_a_10_nm_film_percent": 23, "width_of_hyperbolic_range_eV": 0.0, "absorption_of_a_small_sphere_in_water_um2_per_um3": {"400 to 700 nm": 17, "700 to 1350 nm": 3.3}, "mean_interband_ε2_from_800_to_2500_nm": 59}, "ground_state": {"method": "r²SCAN", "program": "dft", "energy_above_hull_meV_per_atom": 51, "magnetic_order": "none"}, "notes_on_the_results": {"notes": ["The free electrons' plasma energy is 4.92 eV (4.7 along a, 5.2 along b and 4.8 along c). With the transitions between bands, the lowest plasmon lies at 16.89 eV, where the mean ε₁ rises through zero and ε₂, with the free electrons' part, is 0.89.", "The mean ε₂ of the transitions between bands is already over 1 at 0.3 eV, the lowest energy that is looked at, so no onset is given. A clear window, in which it stays under 1 just above the plasmon, is looked for only where the plasmon lies under 5 eV.", "At 633 nm, depending on the polarisation, it reflects 75% along a, 67% along b and 65% along c, a contrast of 10 points.", "The absorption of a small sphere of it in water has no strong, clear peak between 0.5 and 5 eV, but rises to 70 μm² per μm³ by 5 eV. The sphere's plasmon needs ε₁ near −3.5 and a small ε₂.", "The remaining notes are on the crystal's structure and ground state.", "Another structure of this formula, one from Alexandria in space group Cmmm, lies 17 meV per atom below the crystal."]}, "run_times": {"this_property": ["r²SCAN single point with independent-particle optics (12 atoms, 384 k-points, 192-point k-mesh for the optics, 160 bands, k·p interpolation between the k-points): 2.1 min on 4 vCPUs (Intel Xeon)."]}}